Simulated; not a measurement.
{"title": "Si₃H₈(g) → Si₂H₅* + SiH₃*, at whichever two nearby dimer atoms give the lowest path (bare Ge and bare Ge) on Ge(001)-2×1", "sort": "dissociative adsorption", "process": "epitaxy on Ge from the vapour, or its doping, pretreatment or contamination", "equation": "Si₃H₈(g) → Si₂H₅* + SiH₃*", "surface": "Ge(001)-2×1: rows of dimers, eight to a cell. It is clean. The site is whichever two nearby dimer atoms give the lowest path (Ge and Ge), which are bare. In the equation, * marks a group on the surface.", "molecules": ["trisilane"], "series": [{"series": "dissociative adsorption, as the reaction changes (crystal: Ge; face: (001)-2×1; cover of the other sites: none; at whichever two nearby dimer atoms give the lowest path (bare Ge and bare Ge))", "what_changes": "the reaction", "here": "Si₃H₈(g) → Si₂H₅* + SiH₃*"}, {"series": "dissociative adsorption, as the crystal changes (reaction: Si₃H₈(g) → Si₂H₅* + SiH₃*; face: (001)-2×1; cover of the other sites: none; site: whichever two nearby dimer atoms give the lowest path)", "what_changes": "the crystal", "here": "Ge, at whichever two nearby dimer atoms give the lowest path (bare Ge and bare Ge)"}], "method": {"slab": "The slab has 7 atomic layers, and was built at the bulk's r²SCAN+rVV10 lattice constants. Its lowest two layers are held, as is the underside's ending of H. The top's reconstruction and cover were chosen, and weren't tested against others. For this record DFT relaxed all but the 64 held atoms of the slab's 144 (Ge₁₁₂H₃₂), in a periodic cell of 16.00 by 16.00 Å at 90° (2.56 nm²) that is 27.5 Å high.", "dft": "Plane-wave PAW DFT in our DFT code, with a cutoff of 510 eV (around which the plane waves fade out), the single k-point (0.25, 0.25), Gaussian smearing of 0.02 eV and a dipole correction. Each gas is one molecule in a box, at the same cutoff. Structures were converged on r²SCAN+rVV10's own forces, to 0.03 eV/Å unless a doubt says otherwise, by our optimiser, in which a learned potential only chooses the next point. Each energy is then a single point with a search for lower electronic states, magnetic ones included. The values in HSE06-D3(BJ), rev-vdW-DF2 and RPBE are such single points on r²SCAN+rVV10's structures, and not those methods' own minima or saddles. RPBE has no dispersion term, so can put a state that dispersion binds, as it does a large adsorbed molecule, far too high.", "search": "Paths were searched with the potential PET-MAD (PET-MAD-S 1.6, learned from r²SCAN without spin), with D3(BJ) added. From 10 choices of reacting atoms it relaxed 112 poses with the bonds half made, tried to climb from 20 of them to saddles, and drove the bonds from 26 other starts, and found 12 paths, repeats included. The choices were of these sorts: the two halves go to the two atoms of one dimer; the two halves go to neighbouring atoms of two dimers in one row; the two halves go to facing atoms of two dimer rows; the two halves go to opposite ends of two neighbouring dimers. 4 of the lowest paths were then tried in DFT. The record gives one that runs downhill from the gas if there is one, and otherwise the lowest, preferring those without side reactions. Each saddle has a negative curvature in DFT, and was followed down on both sides. A lower path, or another reaction altogether, may exist. Any barrier between the gas and the path's start wasn't searched for in DFT.", "zero_point_terms": "They are harmonic, from the vibrations of 19 atoms at and around the reacting bonds, with all the others held. Each is for r²SCAN+rVV10's own states, and needn't suit a method whose value is between others.", "warnings": "The optimiser's points go through the program's interface for dynamics, which can warn of a trajectory's energy whenever the search jumps to an unrelated structure. A real change of electronic state at a given structure shows against its single point, and is then listed as a doubt."}, "known_errors": ["This sort of step missed our check against measurements. Against 3 measured activation energies of hydrides' and HCl's sticking on Si(001) and Ge(001), with zero-point terms added and the lowest of our mechanisms for each, r²SCAN+rVV10 was off by 0.33 eV on average (98% of their mean size), and too low in each. On the same structures the error was 0.26 eV (77%) in HSE06-D3(BJ), 0.21 eV (62%) in rev-vdW-DF2, 0.19 eV (57%) in RPBE. An apparent activation energy of sticking is only a rough measure of the saddle's energy from the gas.", "In 94 random steps of this kind, a second search with two to four times the tries found a path more than 0.1 eV lower, or one with no barrier, in 6, where barriers averaged 1.0 eV. Six slower ones hadn't ended, and neither search can find a mechanism that wasn't among its routes.", "On our structures, mostly of non-metals, VASP's single points repeated 133 of r²SCAN+rVV10's barriers to 0.008 eV on average (1% of their mean size), and 159 reaction energies to 0.012 eV (1%). A finer k-mesh moved such values by under 0.01 eV on average (under 1%), and by 0.17 eV at most.", "Energies are electronic ones, extrapolated to no smearing, with no zero-point, thermal or entropy terms and no spin–orbit coupling. They hold for this slab and coverage, and the slab's size wasn't varied for this case."], "doubts": ["Some of these results are doubtful; see the notes after them."], "reacting_bonds": {"site_and_mechanism": "the two halves go to facing atoms of two dimer rows", "bonds_to_form": ["Si145–Ge11", "Si146–Ge10"], "bonds_to_break": ["Si145–Si146"]}, "outcome": "One saddle was found on the path.", "values": [{"quantity": "barrier", "definition": "The energy of the saddle less that of the adsorbed complex. The path itself starts 0.33 eV above the latter, and no barrier between those two was calculated.", "eV": {"r²SCAN+rVV10": 0.64, "HSE06-D3(BJ)": 0.8, "rev-vdW-DF2": 0.61, "RPBE": 0.27}, "agreement": "The slab's 3 methods with dispersion span 0.19 eV, or 30% of r²SCAN+rVV10's value.", "zero_point_term_to_add_eV": {"r²SCAN+rVV10": 0.0}}, {"quantity": "saddle's energy from the gas", "definition": "The energy of the saddle less that of the reactants apart. It's negative where the saddle lies below the gas's level.", "eV": {"r²SCAN+rVV10": -0.14, "HSE06-D3(BJ)": -0.3, "rev-vdW-DF2": 0.02, "RPBE": 0.94}, "agreement": "The slab's 3 methods with dispersion lie on both sides of zero, and span 0.32 eV, or 229% of r²SCAN+rVV10's value. RPBE, without dispersion, has the opposite sign to r²SCAN+rVV10.", "zero_point_term_to_add_eV": {"r²SCAN+rVV10": 0.02}}, {"quantity": "reverse barrier", "definition": "The energy of the saddle less that of the path's end.", "eV": {"r²SCAN+rVV10": 1.49, "HSE06-D3(BJ)": 1.52, "rev-vdW-DF2": 1.34, "RPBE": 1.42}, "agreement": "The slab's 3 methods with dispersion span 0.18 eV, or 12% of r²SCAN+rVV10's value.", "zero_point_term_to_add_eV": {"r²SCAN+rVV10": -0.02}}, {"quantity": "largest rise", "definition": "Each method's own largest rise from one state to a later one, between the reactants and the products, among the states that it calculated. In r²SCAN+rVV10 it's from the adsorbed complex to the saddle.", "eV": {"r²SCAN+rVV10": 0.64, "HSE06-D3(BJ)": 0.8, "rev-vdW-DF2": 0.61, "RPBE": 0.94}, "agreement": "The slab's 3 methods with dispersion span 0.19 eV, or 30% of r²SCAN+rVV10's value.", "zero_point_term_to_add_eV": {"r²SCAN+rVV10": 0.0}}, {"quantity": "adsorption energy", "definition": "The energy of the adsorbed complex less that of the reactants apart. It's negative where the gas binds, before it reacts. Only places near the reacting sites were searched.", "eV": {"r²SCAN+rVV10": -0.79, "HSE06-D3(BJ)": -1.1, "rev-vdW-DF2": -0.6, "RPBE": 0.67}, "agreement": "The slab's 3 methods with dispersion agree on the sign, and span 0.50 eV, or 63% of r²SCAN+rVV10's value. RPBE, without dispersion, has the opposite sign to r²SCAN+rVV10.", "zero_point_term_to_add_eV": {"r²SCAN+rVV10": 0.03}}, {"quantity": "reaction energy", "definition": "The energy of the path's end less that of the reactants apart. It's negative where the step releases energy. The product is the minimum in which this path ends, and may not be the lowest.", "eV": {"r²SCAN+rVV10": -1.64, "HSE06-D3(BJ)": -1.82, "rev-vdW-DF2": -1.32, "RPBE": -0.48}, "agreement": "The slab's 3 methods with dispersion agree on the sign, and span 0.50 eV, or 30% of r²SCAN+rVV10's value. RPBE, without dispersion, has the same sign as r²SCAN+rVV10.", "zero_point_term_to_add_eV": {"r²SCAN+rVV10": 0.04}}, {"quantity": "reaction energy to the lowest product found", "definition": "The same equation's energy, to the lowest product of a separate search over sites and conformers, which a learned potential proposed and DFT relaxed. No path to that product was calculated. This case's series take this value. Its route or site, before it relaxed: the two halves go to the two atoms of one dimer. In it Ge11 is bonded to Si146, Ge23, Ge27 and Ge12; Ge12 is bonded to Si145, Ge24, Ge28 and Ge11; Si145 is bonded to H155, H154, Si150 and Ge12; Si146 is bonded to H147, H148, H149 and Ge11.", "eV": {"r²SCAN+rVV10": -2.15, "HSE06-D3(BJ)": -2.38, "rev-vdW-DF2": -1.77, "RPBE": -0.94}, "agreement": "The slab's 3 methods with dispersion agree on the sign, and span 0.61 eV, or 28% of r²SCAN+rVV10's value. RPBE, without dispersion, has the same sign as r²SCAN+rVV10."}], "rate_constants": {"about": "log₁₀ of rates in s⁻¹ over one saddle at one site, by harmonic transition-state theory. Each takes its method's energies, and r²SCAN+rVV10's quantum vibrations of the atoms that the zero-point terms cover, with those under 50 cm⁻¹ raised to that. The spread is that of the methods with dispersion. It isn't the whole error, since tunnelling, other paths, anharmonic motion and the other atoms' entropy are left out. None is given where a barrier is too low for the theory, or from a molecule that the method binds by under 3kT. They haven't been checked against measurements, and aren't rates of growth or etching.", "tables": [{"of": "From the gas over the saddle. It's for a free site and an ideal gas at 1 Torr, and holds while adsorbed molecules mostly desorb again. None is given where they would mostly fill the site.", "rates": [{"celsius": 300, "log10_per_second": {"r²SCAN+rVV10": 0.7, "HSE06-D3(BJ)": 2.1, "rev-vdW-DF2": -0.7, "RPBE": -8.8}, "spread_in_decades": 2.8}, {"celsius": 400, "log10_per_second": {"r²SCAN+rVV10": 0.6, "HSE06-D3(BJ)": 1.8, "rev-vdW-DF2": -0.6, "RPBE": -7.5}, "spread_in_decades": 2.4}, {"celsius": 500, "log10_per_second": {"r²SCAN+rVV10": 0.6, "HSE06-D3(BJ)": 1.6, "rev-vdW-DF2": -0.4, "RPBE": -6.5}, "spread_in_decades": 2.0}]}, {"of": "From the adsorbed complex over the saddle. The molecule can desorb instead, so this doesn't rank gases by how readily they react.", "rates": [{"celsius": 300, "log10_per_second": {"r²SCAN+rVV10": 7.5, "HSE06-D3(BJ)": 6.1, "rev-vdW-DF2": 7.7, "RPBE": null}, "spread_in_decades": 1.6}, {"celsius": 400, "log10_per_second": {"r²SCAN+rVV10": 8.4, "HSE06-D3(BJ)": 7.2, "rev-vdW-DF2": 8.6, "RPBE": null}, "spread_in_decades": 1.4}, {"celsius": 500, "log10_per_second": {"r²SCAN+rVV10": 9.0, "HSE06-D3(BJ)": 8.0, "rev-vdW-DF2": 9.2, "RPBE": null}, "spread_in_decades": 1.2}]}, {"of": "Backwards from the path's end over the saddle.", "rates": [{"celsius": 300, "log10_per_second": {"r²SCAN+rVV10": -0.6, "HSE06-D3(BJ)": -0.9, "rev-vdW-DF2": 0.8, "RPBE": 0.1}, "spread_in_decades": 1.7}, {"celsius": 400, "log10_per_second": {"r²SCAN+rVV10": 1.4, "HSE06-D3(BJ)": 1.1, "rev-vdW-DF2": 2.5, "RPBE": 1.9}, "spread_in_decades": 1.4}, {"celsius": 500, "log10_per_second": {"r²SCAN+rVV10": 2.8, "HSE06-D3(BJ)": 2.6, "rev-vdW-DF2": 3.8, "RPBE": 3.3}, "spread_in_decades": 1.2}]}]}, "states": {"about": "All of these are r²SCAN+rVV10's, unless a key names another method. An atom's number is its place in the cell, and a bonded neighbour is any atom within about 1.3 times the sum of the covalent radii, which at a saddle can be a mere contact. Energies count from the surface before the step, with any arriving gas far away. An imaginary wavenumber is from DFT's curvature along a direction that the optimiser's model gave, so its size is a lower limit. Stiff vibrations are the harmonic ones above 1300 cm⁻¹, of the atoms around the reacting bonds alone. Bader's charges are left out where their basins were doubtful, and on a slab with covalent bonds between like atoms, where their signs can mislead. Löwdin's are on another scale, and are too positive by the electrons that their orbitals miss, as their mean shows. A slab's gap and edges are those of the whole thin slab at its k-points, surface states and underside included, so they aren't the material's own. Those points omit Γ, so they can overstate even the slab's gap, and serve only to compare states. Where a molecule has no bound empty level, its LUMO is a state of its box. The dipole is the whole cell's, and is positive where its positive end is on top.", "in_order": [{"state": "the surface before the step", "is": "a minimum", "bonded_neighbours_Å": {"Ge10": "Ge22 2.53, Ge9 2.53, Ge26 2.53", "Ge11": "Ge27 2.44, Ge23 2.44, Ge12 2.53"}, "loewdin_charges_e": {"Ge10": -0.09, "Ge11": 0.2, "mean of all atoms": 0.03}, "gap_eV": {"r²SCAN+rVV10": 0.72, "HSE06-D3(BJ)": 1.07}, "band_edges_from_the_vacuum_eV": {"r²SCAN+rVV10": {"highest_filled": -5.14, "lowest_empty": -4.41}, "HSE06-D3(BJ)": {"highest_filled": -5.23, "lowest_empty": -4.15}}, "dipole_e_Å": -0.1}, {"state": "the arriving gas", "is": "a molecule of Si₃H₈", "lengths_Å": {"Si145–Si146": 2.34}, "stiff_vibrations_per_cm": [2191, 2198, 2209, 2213, 2217, 2218, 2220, 2222], "bonded_neighbours_Å": {"Si145": "H155 1.49, H154 1.49, Si146 2.34, Si150 2.34", "Si146": "H147 1.48, H149 1.49, H148 1.49, Si145 2.34"}, "loewdin_charges_e": {"Si145": 0.24, "Si146": 0.4, "mean of all atoms": 0.05}, "homo_lumo_gap_eV": {"r²SCAN+rVV10": 6.35, "HSE06-D3(BJ)": 6.88}}, {"state": "the adsorbed complex", "is": "a minimum off the path, the lowest that was found with the gas whole, which may lie at another site", "energy_eV": -0.79, "lengths_Å": {"Si145–Si146": 2.35, "H149–Ge14": 1.94, "H152–Ge11": 1.95}, "stiff_vibrations_per_cm": [1733, 1740, 2199, 2208, 2222, 2223, 2258, 2259], "bonded_neighbours_Å": {"Ge11": "H152 1.95, Ge27 2.47, Ge23 2.47, Ge12 2.57", "Ge14": "H149 1.94, Ge26 2.47, Ge30 2.47, Ge13 2.57", "Si145": "H155 1.49, H154 1.49, Si146 2.35, Si150 2.35", "Si146": "H148 1.47, H147 1.48, H149 1.56, Si145 2.35", "H149": "Si146 1.56, Ge14 1.94", "H152": "Si150 1.56, Ge11 1.95"}, "loewdin_charges_e": {"Ge11": 0.18, "Ge14": 0.18, "Si145": 0.26, "Si146": 0.46, "H149": -0.07, "H152": -0.07, "mean of all atoms": 0.03}, "gap_eV": {"r²SCAN+rVV10": 0.78, "HSE06-D3(BJ)": 1.13}, "dipole_e_Å": 0.26, "other_bonds_since_the_reactants": "Ge11–H152 and Ge14–H149 formed"}, {"state": "the path's start", "is": "a minimum", "energy_eV": -0.46, "lengths_Å": {"Si145–Ge11": 3.95, "Si146–Ge10": 3.75, "Si145–Si146": 2.34}}, {"state": "the saddle", "is": "a saddle", "energy_eV": -0.14, "lengths_Å": {"Si145–Ge11": 2.6, "Si146–Ge10": 2.81, "Si145–Si146": 2.63}, "angles_deg": {"Si146–Si145–Ge11": 77, "Si145–Si146–Ge10": 179}, "imaginary_wavenumber_per_cm": 160, "stiff_vibrations_per_cm": [2150, 2177, 2201, 2203, 2216, 2227, 2259, 2269], "bonded_neighbours_Å": {"Ge10": "Ge22 2.49, Ge26 2.50, Ge9 2.53, Si146 2.81", "Ge11": "Ge23 2.47, Ge27 2.47, Ge12 2.62, Si145 2.60", "Si145": "H154 1.49, H155 1.49, Si150 2.37, Si146 2.63, Ge11 2.60", "Si146": "H147 1.47, H148 1.48, H149 1.48, Si145 2.63, Ge10 2.81"}, "loewdin_charges_e": {"Ge10": -0.1, "Ge11": 0.08, "Si145": 0.16, "Si146": 0.46, "mean of all atoms": 0.03}, "gap_eV": {"r²SCAN+rVV10": 0.66, "HSE06-D3(BJ)": 1.0}, "dipole_e_Å": 0.13}, {"state": "the path's end", "is": "a minimum", "energy_eV": -1.64, "lengths_Å": {"Si145–Ge11": 2.4, "Si146–Ge10": 2.37, "Si145–Si146": 4.54}, "stiff_vibrations_per_cm": [2158, 2172, 2180, 2195, 2196, 2219, 2226, 2244], "bonded_neighbours_Å": {"Ge10": "Si146 2.37, Ge26 2.46, Ge22 2.46, Ge9 2.50", "Ge11": "Si145 2.40, Ge27 2.47, Ge23 2.47, Ge12 2.59", "Si145": "H155 1.49, H154 1.49, Si150 2.34, Ge11 2.40", "Si146": "H147 1.48, H149 1.48, H148 1.49, Ge10 2.37"}, "loewdin_charges_e": {"Ge10": -0.02, "Ge11": -0.05, "Si145": 0.26, "Si146": 0.45, "mean of all atoms": 0.03}, "gap_eV": {"r²SCAN+rVV10": 0.51, "HSE06-D3(BJ)": 0.83}, "dipole_e_Å": -0.09}]}, "structures": {"about": "Positions in Å of the reacting groups and the atoms that hold them, with the vacuum along +z. The slab is periodic in its plane, so two bonded atoms may be printed a cell apart. The minima and saddles are r²SCAN+rVV10's.", "the path's start": "Ge9 0.97 8.00 14.91; Ge10 3.35 8.00 15.74; Ge11 8.98 7.99 14.94; Ge12 11.40 8.02 15.76; Ge22 3.91 6.13 14.13; Ge23 8.09 5.87 14.13; Ge26 3.92 9.87 14.13; Ge27 8.10 10.12 14.12; Si145 8.52 6.45 18.55; Si146 6.52 7.14 17.55; H147 6.68 8.38 16.75; H148 5.98 6.07 16.67; H149 5.54 7.41 18.64; Si150 8.11 4.52 19.81; H151 9.37 3.80 20.12; H152 7.46 4.92 21.09; H153 7.20 3.61 19.08; H154 9.58 6.21 17.54; H155 9.00 7.54 19.44", "the saddle": "Ge9 0.93 7.99 14.93; Ge10 3.38 8.00 15.56; Ge11 8.83 8.01 15.21; Ge12 11.39 8.00 15.79; Ge22 3.91 6.09 14.05; Ge23 8.11 5.90 14.14; Ge26 3.91 9.92 14.05; Ge27 8.12 10.11 14.12; Si145 8.35 7.96 17.76; Si146 5.94 7.98 16.72; H147 6.08 8.29 15.29; H148 5.74 6.57 17.11; H149 5.50 9.09 17.60; Si150 7.11 8.10 19.77; H151 7.99 7.67 20.89; H152 6.70 9.51 19.97; H153 5.89 7.24 19.74; H154 9.08 6.67 17.91; H155 9.26 9.12 17.97", "the path's end": "Ge9 0.75 8.01 14.84; Ge10 3.21 8.00 15.29; Ge11 8.81 8.00 15.39; Ge12 11.37 8.01 15.81; Ge22 3.95 6.01 14.05; Ge23 8.15 5.96 14.16; Ge26 3.96 10.00 14.08; Ge27 8.15 10.05 14.18; Si145 7.82 7.84 17.57; Si146 3.28 7.80 17.66; H147 4.61 7.36 18.14; H148 2.28 6.76 18.00; H149 2.90 9.09 18.28; Si150 6.59 9.71 18.25; H151 7.48 10.86 18.54; H152 5.63 10.12 17.18; H153 5.80 9.41 19.47; H154 6.91 6.65 17.59; H155 8.89 7.59 18.58"}, "notes_on_the_results": {"doubts": ["The program warned of the lowest product in HSE06-D3(BJ) (dispersion reference change)."]}, "run_times": ["relaxations with the learned potential PET-MAD and D3(BJ) (144 atoms): 27 s on 8 vCPUs (AMD EPYC).", "r²SCAN+rVV10 relaxation in our DFT code, with the learned potential PET-MAD choosing the steps, 11 runs (144 to 157 atoms): 70 to 1,155 s each on 16 vCPUs (AMD EPYC, Intel Xeon).", "r²SCAN+rVV10 single point in our DFT code, with a search for lower electronic states, 13 runs (144 to 155 atoms): 153 to 920 s each on 16 vCPUs (AMD EPYC, Intel Xeon).", "search for the step's paths with the learned potential PET-MAD and D3(BJ) (155 atoms): 9,076 s on 16 vCPUs (AMD EPYC).", "r²SCAN+rVV10 relaxation of a molecule in our DFT code, with the learned potential PET-MAD choosing the steps (11 atoms): 22 s on 8 vCPUs (AMD EPYC).", "r²SCAN+rVV10 single point of a molecule in our DFT code, with a search for lower electronic states (11 atoms): 31 s on 8 vCPUs (AMD EPYC).", "r²SCAN+rVV10 search for saddles and their ends in our DFT code, with the learned potential PET-MAD choosing the steps (155 atoms): 5,909 s on 16 vCPUs (AMD EPYC).", "rev-vdW-DF2 single point of a molecule in our DFT code, with a search for lower electronic states (11 atoms): 13 s on 8 vCPUs (AMD EPYC).", "RPBE single point of a molecule in our DFT code, with a search for lower electronic states (11 atoms): 8 s on 8 vCPUs (AMD EPYC).", "HSE06-D3(BJ) single point of a molecule in our DFT code, with a search for lower electronic states (11 atoms): 28 s on 8 vCPUs (AMD EPYC).", "rev-vdW-DF2 single point in our DFT code, with a search for lower electronic states, 2 runs (144 to 155 atoms): 159 to 186 s each on 16 vCPUs (AMD EPYC).", "RPBE single point in our DFT code, with a search for lower electronic states, 2 runs (144 to 155 atoms): 130 to 340 s each on 16 vCPUs (AMD EPYC).", "HSE06-D3(BJ) single point in our DFT code, with a search for lower electronic states (144 atoms): 44 s on one H200.", "rev-vdW-DF2 single points on 3 structures in our DFT code, with a search for lower electronic states (155 atoms): 523 s on 16 vCPUs (AMD EPYC).", "RPBE single points on 3 structures in our DFT code, with a search for lower electronic states (155 atoms): 479 s on 16 vCPUs (AMD EPYC).", "HSE06-D3(BJ) single points on 3 structures in our DFT code, with a search for lower electronic states (155 atoms): 134 s on one H100.", "r²SCAN+rVV10 force constants by finite differences in our DFT code, 4 runs (144 to 155 atoms): 1,836 to 3,945 s each on 16 vCPUs (AMD EPYC).", "r²SCAN+rVV10 force constants by finite differences in our DFT code (11 atoms): 328 s on 8 vCPUs (AMD EPYC).", "search for the lowest product with the learned potential PET-MAD and D3(BJ) (155 atoms): 829 s on 16 vCPUs (AMD EPYC).", "HSE06-D3(BJ) single point in our DFT code, with a search for lower electronic states (155 atoms): 40 s on one H100."]}